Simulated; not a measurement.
{"formula": "Eu2O3", "space_group": "P-3m1", "property": "magnetic ground state among collinear orders", "method": {"name": "r²SCAN", "program": "dft", "known_error": "On compounds whose moments are Eu's in our tests, it told rightly whether a magnet has a net moment or is an antiferromagnet in 40 of 65, gave a net moment to 25 of the 51 antiferromagnets, and gave moments to all 6 that have no magnetic order. Its competing phases and elements may have used one too. Put on one zero, their energies agreed within 0.13 meV per atom in nine of ten, but about one magnetic run in fifty ended in another state."}, "notes": ["The moments are spins alone, and a site's is that within a sphere whose radius is about 0.4 of its atom's shortest bond.", "A label such as O1 counts that element's sites, in the structure's order.", "A real form can lie above another if it is made at high pressure or temperature. DFT can also misrank two forms, as r²SCAN puts rutile above anatase, and hcp Co above bcc.", "r²SCAN puts Eu's filled 4f levels too high, which narrows the gap of a compound of divalent Eu or closes it, and its volume can be 5% too small. It also binds trivalent Eu too weakly, by about 0.6 eV for each Eu atom beyond its usual error, in our test against measurement.", "Beside the open 4f shell of trivalent Ce, Eu or Yb, the gap in r²SCAN usually opens at the 4f levels, and was 4 to 8 times too narrow in our tests on five oxides."], "caution": "Some of these results are doubtful; see the notes after them.", "structure": {"cell": {"a": 3.765, "c": 5.84}, "sites": [["Eu", "2d", "1/3", "2/3", 0.2438], ["O", "1a", 0, 0, 0], ["O", "2d", "1/3", "2/3", 0.6494]], "relaxed_in": "r²SCAN", "starting_structure": "a calculated one from the Materials Project"}, "values": {"magnetic_order": "ferromagnetic", "kind_of_order_is_decided_in_this_method": true, "net_moment_μB_per_formula_unit": 12.0, "magnetisation_T": 1.95, "site_moments_μB": {"Eu": 5.95, "O1": -0.14, "O2": -0.1}, "list_of_orders": [{"order": "parallel spins", "energy_meV_per_magnetic_atom": 0}, {"order": "spins opposed in none of the Eu–Eu pairs at 3.58 Å, all at 3.70 Å and none at 5.20 Å", "energy_meV_per_magnetic_atom": 1.2}, {"order": "spins opposed in all of the Eu–Eu pairs at 3.58 Å, all at 3.70 Å and all at 5.20 Å", "energy_meV_per_magnetic_atom": 8.2}, {"order": "spins opposed in all of the Eu–Eu pairs at 3.58 Å, none at 3.70 Å and all at 5.20 Å", "energy_meV_per_magnetic_atom": 8.5}]}, "ground_state": {"method": "r²SCAN", "program": "dft", "energy_above_hull_meV_per_atom": 26}, "notes_on_the_results": {"notes": ["By their coarse meshes of k-points, the list's energies can be several meV off.", "The crystal lies 26 meV per atom above another structure of this formula, a measured one (COD 2300536) in space group Ia-3.", "Its Eu has a moment of about 6 μB, which marks it as trivalent, or nearly so. The real trivalent ion has no moment in its ground state, since its orbital moment, which is left out here, cancels its spin. r²SCAN also puts its one empty majority-spin 4f level at or just above the Fermi level, which closes any real gap or makes it far too narrow.", "The pairs that O bridges at over 140° are Eu–O–Eu at 5.20 Å (180°).", "This is the lowest state found from eight collinear starts. The list's distances and energies, per Eu, are from rougher runs with fewer k-points, on the structure relaxed from parallel spins. With the full k-points, and relaxed only where that promised a gain, the best other state lies 1.2 meV per Eu higher. The list leaves out further states, from +14.1 up."]}}